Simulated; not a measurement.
{"formula": "DyVO4", "space_group": "I4_1/amd", "property": "the elastic constants, and the bulk, shear and Young's moduli", "method": {"name": "small strains, starting from the crystal as relaxed in BLYP", "program": "our DFT code", "run_in": "BLYP", "as_run": ["Our DFT code strained the relaxed crystal, in BLYP."], "in_general": "The cell is strained slightly along each independent direction, its atoms are relaxed, and the elastic constants are read from the stresses, in the ground state's own method and magnetic order. The moduli are Hill's means for a dense polycrystal at 0 K. They say how a perfect crystal gives at first, and nothing of when it yields or breaks. Our DFT code, VASP or ABINIT gives the forces and stresses, and our own scripts fit the constants to them. Outside our DFT code they also relax the atoms, and they correct VASP's stress for its cutoff.", "caveats": ["Our PAW files hold the 4f electrons of Dy in the core, as those of a trivalent ion, so its 4f moments and levels are left out unless a method treats that shell by name."]}, "notes": ["Our DFT code strained the relaxed crystal, in BLYP."], "values": {"bulk_modulus_in_GPa": 122, "shear_modulus_in_GPa": 49, "Young's_modulus_in_GPa": 130}, "structure": {"origin_choice": 2, "cell": {"a": 7.256, "c": 6.374}, "sites": [["Dy", "4a", 0, 0.75, 0.125], ["V", "4b", 0, 0.25, 0.375], ["O", "16h", 0, 0.0666, 0.2017]], "relaxed_in": "BLYP", "starting_structure": "a measured one from the Crystallography Open Database"}, "notes_on_the_results": {"notes": ["Elastic constants in GPa (atoms relaxed under strains of about 1%, x along a and y in the plane of a and b): C₁₁ = 219, C₁₂ = 40.6, C₁₃ = 78.9, C₃₃ = 283, C₄₄ = 44.2, C₆₆ = 19.9.", "A polycrystal, by Hill's mean: bulk modulus 122 GPa, shear modulus 49.3 GPa, Young's modulus 130 GPa, Poisson's ratio 0.32."]}, "run_times": {"this_calculation": ["Our DFT code, BLYP relaxation in a fixed cell for the elastic constants, 2 runs (12 atoms, 5×5×5 k-mesh, 6 steps): 8 to 14 s each on 16 vCPUs.", "Our DFT code, BLYP relaxation in a fixed cell for the elastic constants, 2 runs (12 atoms, 5×5×5 k-mesh): 10 s (3 steps) and 20 s (4 steps) on 4 vCPUs.", "Together these used 7.9 vCPU-minutes."]}}